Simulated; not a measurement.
{"material": "AgMg(110) on LaScO₃(001) (orthorhombic perovskite structure)", "family": "metal films on oxides and halides", "design": {"metal": "AgMg(110)", "substrate": "LaScO3(001)"}, "interface": "AgMg(110) on LaScO₃(001) (orthorhombic perovskite structure)", "metal_structure": "caesium chloride", "model": "A clean film on a clean face, at 0 K. It is strained to a common cell with at least six of its atoms to a layer, and never to a smaller one or a multiple of that, even where the two lattices match, so it usually meets the face at many different sites. The work of adhesion is the work to part them, or twice the metal's surface energy if that is less. The contact angle follows from it by the Young–Dupré equation.", "method": "r²SCAN+rVV10 with PAW at 450 eV, in the DFT code. The learned potential PET-MAD searched for the face's reconstruction and the film's placing, and DFT relaxed the lowest that it found, with the ceramic's lower half held and the film's outer layers rigid. There is no dipole correction. Each material's crystal and surface energy, and an insulator's band edges, were calculated once beforehand, and aren't among this design's timed runs.", "check_against_measurements": {"summary": "The work of adhesion was compared with published wetting, mostly read at second hand (Harding 1970, Ogino 1973, Li 1992, Gladkikh 2015, and others). Nearly all is of liquid drops, whose works were divided by 0.78, the median ratio of the liquids' measured tensions to the calculated surface energies. On 46 pairs, changes were 0.73 J/m² off, against 0.84 for predicting none, but changes of substrate alone were no better than predicting none, and Fe, Co and Ni on silica came out about 1 J/m² too low. So the least change is supported only for a change of metal. A single contact angle, fitted to all pairs, does better, at 0.60. Pairs that reacted in the laboratory were left out, though some are allowed here, such as Ti on MgO. The angle was not scored, and the height and the barrier are unchecked. Three pairs that were found later, on Y₂O₃ and BaTiO₃, were missed by 0.4 to 0.6 J/m², and leave those figures nearly as they are. Only 16 of the listed crystals were compared, so the rest are unchecked, as are films of Sb, Bi and compounds.", "properties": {"work of adhesion": {"bar": "missed, with an error in a change of 0.73 J/m² where at most 0.45 was allowed, and 73% of signs right where 80% were needed", "least_change_taken_as_resolved": "0.8 J/m²"}}, "failed": {"a work of adhesion's change between two substrates": "an error in a change of 0.68 J/m², against a bar of 0.45 and 0.60 for predicting no change"}}, "warnings": ["The film is perfectly ordered, and none of its elements is let gather at a face. Its contact angle is only formal."], "work_of_adhesion_J_per_m2": 1.37, "work_to_part_J_per_m2": 1.37, "work_to_part_before_sides_relax_J_per_m2": 1.83, "work_to_part_by_PET_MAD_J_per_m2": 1.25, "given_back_as_sides_relax_J_per_m2": {"film": 0.18, "ceramic": 0.28}, "contact_angle_degrees": 75, "metal_surface_energy_J_per_m2": 1.09, "ceramic_surface_energy_mean_of_both_faces_J_per_m2": 1.52, "first_layer_above_highest_ceramic_atom_angstrom": 1.99, "first_layer_to_nearest_ceramic_atom": {"Ag–O": {"least_angstrom": 3.17, "mean_angstrom": 3.24, "film_atoms": 3, "film_atoms_near_the_least": 3, "near_means_within_angstrom": 0.35}, "Ag–La": {"least_angstrom": 3.28, "mean_angstrom": 3.61, "film_atoms": 3, "film_atoms_near_the_least": 2, "near_means_within_angstrom": 0.35}, "Ag–Sc": {"least_angstrom": 3.11, "mean_angstrom": 3.72, "film_atoms": 3, "film_atoms_near_the_least": 1, "near_means_within_angstrom": 0.35}, "Mg–O": {"least_angstrom": 1.98, "mean_angstrom": 2.01, "film_atoms": 3, "film_atoms_near_the_least": 3, "near_means_within_angstrom": 0.35}, "Mg–La": {"least_angstrom": 3.32, "mean_angstrom": 3.55, "film_atoms": 3, "film_atoms_near_the_least": 2, "near_means_within_angstrom": 0.35}, "Mg–Sc": {"least_angstrom": 3.22, "mean_angstrom": 3.44, "film_atoms": 3, "film_atoms_near_the_least": 2, "near_means_within_angstrom": 0.35}}, "in_the_top_angstrom_of_a_cell_of_the_bare_face": "3 O, 2 La and 2 Sc", "area_angstrom2": 46.6, "film_principal_strains": [0.0143, 0.0023], "angle_as_laid_between_film_shortest_in_plane_bond_and_face_shortest_repeat_degrees": 0.0, "k_mesh": [5, 3, 1], "electron_barrier_with_HSE06_edges_eV": 1.82, "ceramic_HSE06_gap_on_its_mesh_eV": 5.86, "barrier_range_over_the_middle_atoms_eV": 0.42, "barrier_definition": "The bulk's HSE06 conduction edge, lined up on the electrostatic potential at the slab's middle atoms, less the slab's r²SCAN+rVV10 Fermi level. The range is the span of those atoms' line-ups. That span is between single sites of a thin, relaxed slab, and isn't the mean's error. In 173 test designs the innermost atoms alone moved the mean by at most about 0.25 eV.", "bulk_HSE06_and_r2SCAN_edges_seconds_on_16_CPUs": 309, "crystals": ["LaScO₃ is indexed in Pnma, with a = 5.776 Å, b = 8.071 Å, c = 5.665 Å, as DFT relaxed it. It started from the Crystallography Open Database's entry 1532823, which PET-MAD relaxed first.", "AgMg is indexed in Pm-3m, with a = 3.288 Å, as DFT relaxed it. It started from the Crystallography Open Database's entry 1509456, which PET-MAD relaxed first."], "structure_relaxed_by_PET_MAD": {"cell_angstrom": [[5.776, 0.0, 0.0], [0.0, 8.071, 0.0], [0.0, 0.0, 30.28]], "elements": ["O", "O", "O", "La", "Sc", "Sc", "La", "O", "O", "O", "O", "O", "O", "La", "Sc", "Sc", "La", "O", "O", "O", "O", "O", "O", "La", "Sc", "Sc", "La", "O", "O", "O", "O", "O", "O", "La", "Sc", "Sc", "La", "O", "O", "O", "Mg", "Mg", "Mg", "Ag", "Ag", "Ag", "Mg", "Mg", "Mg", "Ag", "Ag", "Ag", "Mg", "Mg", "Mg", "Ag", "Ag", "Ag", "Mg", "Mg", "Mg", "Ag", "Ag", "Ag"], "positions_angstrom": [[3.713, 4.114, 5.5], [3.713, 8.003, 5.502], [0.271, 2.022, 5.806], [2.697, 6.058, 6.321], [5.529, 0.083, 6.372], [5.529, 3.96, 6.371], [2.684, 2.023, 6.149], [0.149, 6.058, 6.53], [1.631, 3.757, 7.514], [1.63, 0.295, 7.516], [4.666, 3.684, 8.126], [4.666, 0.357, 8.128], [3.124, 6.056, 8.607], [0.253, 2.021, 9.157], [2.876, 8.07, 9.166], [2.877, 4.042, 9.165], [5.584, 6.056, 9.18], [2.703, 2.02, 9.693], [1.18, 4.453, 10.339], [1.18, 7.654, 10.339], [4.055, 4.44, 10.896], [4.049, 7.673, 10.896], [5.568, 2.02, 11.508], [2.647, 6.056, 11.921], [5.751, 8.077, 12.026], [5.769, 4.031, 12.006], [3.131, 2.004, 12.043], [0.216, 6.056, 12.528], [1.726, 3.591, 13.171], [1.686, 0.457, 13.203], [4.616, 3.666, 13.765], [4.547, 0.405, 13.751], [3.083, 6.066, 14.314], [5.988, 2.036, 14.879], [2.77, -0.005, 14.86], [2.827, 4.037, 14.826], [5.544, 6.021, 14.808], [2.777, 2.018, 15.481], [1.081, 4.374, 15.798], [0.889, 7.804, 15.812], [5.884, 7.741, 17.625], [7.302, 12.869, 17.664], [3.232, 10.093, 17.45], [6.046, 10.39, 18.155], [8.902, 7.27, 17.85], [4.374, 12.807, 17.854], [7.39, 8.799, 20.101], [3.454, 6.09, 20.24], [5.316, 11.621, 20.306], [4.459, 8.824, 20.05], [6.346, 6.173, 19.917], [8.22, 11.472, 19.968], [5.397, 7.506, 22.456], [7.322, 12.887, 22.456], [3.471, 10.197, 22.456], [6.359, 10.197, 22.456], [8.284, 7.506, 22.456], [4.434, 12.887, 22.456], [7.322, 8.851, 24.78], [3.471, 6.161, 24.78], [5.397, 11.542, 24.78], [4.434, 8.851, 24.78], [6.359, 6.161, 24.78], [8.284, 11.542, 24.78]]}, "structure_relaxed_by_DFT": {"cell_angstrom": [[5.776, 0.0, 0.0], [0.0, 8.071, 0.0], [0.0, 0.0, 30.28]], "elements": ["O", "O", "O", "La", "Sc", "Sc", "La", "O", "O", "O", "O", "O", "O", "La", "Sc", "Sc", "La", "O", "O", "O", "O", "O", "O", "La", "Sc", "Sc", "La", "O", "O", "O", "O", "O", "O", "La", "Sc", "Sc", "La", "O", "O", "O", "Mg", "Mg", "Mg", "Ag", "Ag", "Ag", "Mg", "Mg", "Mg", "Ag", "Ag", "Ag", "Mg", "Mg", "Mg", "Ag", "Ag", "Ag", "Mg", "Mg", "Mg", "Ag", "Ag", "Ag"], "positions_angstrom": [[3.713, 4.114, 5.5], [3.713, 8.003, 5.502], [0.271, 2.022, 5.806], [2.697, 6.058, 6.321], [5.529, 0.083, 6.372], [5.529, 3.96, 6.371], [2.684, 2.023, 6.149], [0.149, 6.058, 6.53], [1.631, 3.757, 7.514], [1.63, 0.295, 7.516], [4.666, 3.684, 8.126], [4.666, 0.357, 8.128], [3.124, 6.056, 8.607], [0.253, 2.021, 9.157], [2.876, 8.07, 9.166], [2.877, 4.042, 9.165], [5.584, 6.056, 9.18], [2.703, 2.02, 9.693], [1.18, 4.453, 10.339], [1.18, 7.654, 10.339], [4.062, 4.45, 10.867], [4.058, 7.669, 10.867], [5.593, 2.021, 11.491], [2.65, 6.061, 11.94], [5.756, 8.08, 12.031], [5.769, 4.034, 12.011], [3.14, 2.004, 12.066], [0.186, 6.056, 12.516], [1.746, 3.626, 13.137], [1.719, 0.416, 13.154], [4.612, 3.666, 13.741], [4.551, 0.413, 13.722], [3.071, 6.066, 14.312], [5.975, 2.043, 14.903], [2.756, -0.004, 14.855], [2.81, 4.039, 14.816], [5.532, 6.03, 14.811], [2.78, 2.02, 15.438], [1.075, 4.368, 15.78], [0.888, 7.838, 15.759], [5.974, 7.741, 17.616], [7.289, 12.849, 17.668], [3.219, 10.094, 17.444], [6.052, 10.375, 18.171], [8.99, 7.276, 17.831], [4.358, 12.776, 17.888], [7.411, 8.792, 20.099], [3.402, 6.093, 20.24], [5.31, 11.619, 20.313], [4.481, 8.816, 20.068], [6.286, 6.172, 19.928], [8.212, 11.473, 19.998], [5.38, 7.503, 22.45], [7.306, 12.884, 22.45], [3.455, 10.193, 22.45], [6.343, 10.193, 22.451], [8.268, 7.503, 22.451], [4.418, 12.884, 22.451], [7.306, 8.848, 24.775], [3.455, 6.157, 24.775], [5.38, 11.538, 24.775], [4.418, 8.848, 24.775], [6.343, 6.157, 24.775], [8.268, 11.538, 24.775]]}, "run_times": ["search of a film's placings with PET-MAD (64 atoms): 46 s on 16 vCPUs (Intel Xeon).", "r²SCAN+rVV10 relaxation of a slab, 5 runs (24 to 64 atoms): 40 to 292 s each on 16 vCPUs (AMD EPYC, Intel Xeon).", "r²SCAN+rVV10 levels of a slab (64 atoms): 50 s on 16 vCPUs (AMD EPYC)."]}